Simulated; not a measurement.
{"formula": "ScHf3N2", "space_group": "P-3m1", "property": "Bader charges", "method": {"name": "r²SCAN, with Bader's analysis of the density", "program": "our DFT code", "known_error": "In our tests on over 100 crystals, our DFT code's and VASP's mean charges of an element differed by 0.01 e in the median, and by about 0.3 e at most, in perchlorates, where our DFT code's match a calculation with all the electrons."}, "notes": ["Sites are numbered by element in the order of the structure's list, and are given only where an element's atoms differ by 0.05 e or more.", "A Bader charge is not an oxidation state: in a salt it's usually smaller, and in an alloy it also counts how the atoms share the space.", "Our own script averages the atoms' charges, and gives any maximum of the density on a bond between two like atoms of a non-metal or metalloid to those atoms.", "Electrons between the atoms, as in an electride, count as an atom's unless the density has a maximum there.", "The values leave out spin–orbit coupling."], "values": {"mean_charges_e": {"Sc": 1.52, "Hf": 0.82, "N": -1.99}, "charges_of_unlike_sites_e": {"N1": -2.03, "N2": -1.97}, "mean_basin_volumes_Å3": {"Sc": 10.8, "Hf": 19.3, "N": 12.5}}, "structure": {"cell": {"a": 6.456, "c": 5.189}, "sites": [["Sc", "2d", "1/3", "2/3", 0.2448], ["Hf", "6i", 0.1671, 0.8329, 0.7602], ["N", "1a", 0, 0, 0], ["N", "3e", 0.5, 0, 0]], "relaxed_in": "r²SCAN", "starting_structure": "a calculated one from the Alexandria database"}, "ground_state": {"method": "r²SCAN", "program": "our DFT code", "energy_above_hull_meV_per_atom": 100, "magnetic_order": "none"}, "run_times": {"this_property": ["Our DFT code, r²SCAN single point with Bader charges (12 atoms, 576 k-points, spin-polarised): 39 s on 16 vCPUs (AMD EPYC)."]}}